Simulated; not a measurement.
{"formula": "K2Zn(H2P2O7)2·2H2O", "space_group": "P-1", "property": "point defect", "of": {"defect": "F on O's site", "site": ["O", "2i", 0.0487, 0.2084, 0.7657]}, "method": {"name": "r²SCAN supercell at one k-point, searched from several starting structures in PBEsol, corrected for its size, and set against HSE06's band edges", "program": "VASP 6.6.1, with our DFT code for the band edges and the permittivity, and pydefect 0.10.1 for the correction"}, "notes": ["The remaining notes are on the crystal's structure and ground state.", "The gap in r²SCAN is typically 20 to 30% too narrow, by our tests."], "caution": "Some of these results are doubtful; see the notes after them.", "values": {"host_band_gap_eV": 7.13, "stable_charges": [1, -1], "transition_levels": [{"charges": "+1/-1", "above_valence_band_eV": 4.23, "below_conduction_band_eV": 2.91}], "formation_energy_with_fermi_level_at_valence_band_top_eV": {"+1": -2.47, "-1": 5.99}, "formation_energy_with_fermi_level_in_mid_gap_eV": 1.1, "growth_for_these_energies": {"favours_the_defect": "most", "chemical_potentials_from_elements_at_0_K_eV": {"F": -2.94, "O": -1.86}, "in_equilibrium_with": ["H₂ gas at 1000 K and 1 bar", "solid K(H₃PO₄)(H₂PO₄) from the Materials Project", "solid KZn₂(HPO₄)(PO₄) from the Materials Project", "solid Zn₂P₂O₇ from the Materials Project", "solid Zn₂(PO₄)F (structure by analogy)", "solid KH₂PO₄ from the Materials Project"]}}, "structure": {"cell": {"a": 6.835, "b": 7.364, "c": 7.549, "alpha": 80.39, "beta": 72.46, "gamma": 82.96}, "sites": [["K", "2i", 0.3898, 0.7611, 0.2008], ["Zn", "1a", 0, 0, 0], ["H", "2i", 0.113, 0.3133, 0.7837], ["H", "2i", 0.1278, 0.1747, 0.642], ["H", "2i", 0.2508, 0.4529, 0.0315], ["H", "2i", 0.4477, 0.2259, 0.4266], ["P", "2i", 0.179, 0.2232, 0.2539], ["P", "2i", 0.2502, 0.6873, 0.7409], ["O", "2i", 0.0487, 0.2084, 0.7657], ["O", "2i", 0.0626, 0.7345, 0.6484], ["O", "2i", 0.2079, 0.1046, 0.1027], ["O", "2i", 0.2432, 0.8242, 0.8697], ["O", "2i", 0.2417, 0.488, 0.8317], ["O", "2i", 0.2661, 0.1433, 0.413], ["O", "2i", 0.2671, 0.4153, 0.1639], ["O", "2i", 0.4343, 0.7099, 0.5591]], "relaxed_in": "r²SCAN", "starting_structure": "a measured one from the Crystallography Open Database"}, "ground_state": {"method": "r²SCAN", "program": "our DFT code", "energy_above_hull_meV_per_atom": 0, "magnetic_order": "none"}, "notes_on_the_results": {"notes": ["Charges from +1 to −1 were calculated, in a supercell of 93 atoms whose images lie 9.6 Å apart. There, at one mean-value k-point, away from Γ, VASP relaxed 13 defect structures with PBEsol, and then, with r²SCAN, the best at each charge that the defect held. A relaxation stops, often at its first step in the second functional, once it is predicted to gain under 4 meV more in the first or 8 meV in the second, and that gain is counted. One that runs out of steps may have up to 50 meV left. The size correction (after Kumagai and Oba) uses a static permittivity of 5.1 to 6.6 by axis. Of three sites it is on the one that is lowest at a charge of +1, by 0.39 and 0.54 eV in PBEsol. Its other charges were started only there, and on another site its levels may differ. Of the eight sites that O has, only three were calculated.", "Aligned by the mean electrostatic potential, HSE06's valence-band top lies 0.93 eV below r²SCAN's, and its conduction-band bottom 0.36 eV above r²SCAN's, whose gap is 5.84 eV with the supercell's settings. Unless it is said below, a deep level stays put while those edges move, so its depth changes by that edge's shift.", "The level (+1/−1) takes more than one electron at once (negative U), and there the charge 0 lies 1.39 eV higher with its electron self-trapped (and its self-interaction taken out).", "At a charge of +1, it has 2 H at 1.24 to 1.31 Å, where O had 2 H at 0.98 Å, and lies 0.4 Å off the site. At a charge of −1, it has 1 Zn at 1.92 Å, 1 H at 2.08 Å and 2 K at 2.66 to 2.77 Å, where O had 2 H at 0.98 Å and 1 Zn at 2.11 Å (of which 1 H is now 2.80 Å away), and lies 0.3 Å off the site, and one H atom has moved 2.3 Å away from the defect's site.", "These further numbers aren't settled. The distortion that traps the electron costs 2.52 eV, so that its light would peak at 3.10 eV.", "With the Fermi level at the valence-band top, the formation energy is 3.15 eV at a charge of 0. By these runs that charge is never stable.", "F₂, H₂ and O₂ are taken as no richer than at 1000 K and 1 bar, and all else is at 0 K. With the Fermi level less than 2.47 eV above the valence-band top, or less than 1.14 eV below the conduction-band bottom, its energy is below zero, so it would form until it had pushed the Fermi level back.", "Only the nearest neighbours are listed, so longer bonds may be left out. HSE06 often makes so wide a gap too narrow, by a few tenths of an eV or, in the widest, by over 2 eV, so levels may lie further from one edge or both than is given, and one just inside the true gap may be missed. The edges' error also passes into the formation energies of charged states, and of those with a shallow or localised carrier."], "on_the_method": {"known_error": "Twenty donors' levels were 0.15 eV from measured ones on average, but the seven deeper than 0.1 eV were 0.4 off and the worst 1.4; formation energies were 0.5 eV off for Schottky and Frenkel pairs, nearly all in halides, and a like calculation of neutral oxygen vacancies was 0.8 eV off."}}, "run_times": {"this_property": ["Our DFT code, r²SCAN single point (31 atoms, 36 k-points): 9 s on 16 vCPUs (AMD EPYC).", "Our DFT code, HSE06 single point with band energies (31 atoms, 3×3×3 k-mesh, bands at 1 k-point): 2.9 min on 16 vCPUs (AMD EPYC).", "Our DFT code, r²SCAN single point with band energies (31 atoms, 60 k-points, bands at 4 k-points): 11 s on 16 vCPUs (AMD EPYC).", "Our DFT code, r²SCAN DFPT Γ-point phonons, permittivity and Born charges with their ground state (31 atoms, 36 k-points, further k-points of its own for the field's response): 97 s on 16 vCPUs (AMD EPYC).", "pydefect, finite-size charge corrections, 16 runs: 2 to 3 s each on 4 vCPUs, summing to 42 s.", "Its runs, timed or not, include those on the perfect crystal, and any on an element, but not those behind its hull of competing phases."]}}